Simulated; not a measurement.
{"formula": "Ti6MoPd", "space_group": "I4/mmm", "property": "electric field gradients and quadrupole couplings", "method": {"name": "r²SCAN", "program": "our DFT code", "known_error": "In our tests on 74 crystals, none a known magnet or with a U, 83 quadrupole couplings lay typically 10% from the measured ones, but small ones can be far off, and in four salts with nearly degenerate d orbitals Fe's Mössbauer splittings were mostly 1.6 to 3 times too large."}, "notes": ["The gradients are for atoms at rest. Vzz is the tensor's principal value of largest size. A coupling is the size of eQVzz/h, for the isotope's tabulated quadrupole moment Q (Stone, IAEA, INDC(NDS)-0833, 2021). A site's number counts its element's sites in the structure's order.", "The gradient at Pd is what is left of large parts that cancel. In our repeats of gradients over 0.3 × 10²¹ V/m² that passed our other checks, our DFT code's and VASP's sizes differed by over a quarter at 3 of 36 sites of Pd and 12 of 55 of Pt.", "The gradients are those of the magnetic state, whose order, uneven filling of the orbitals or slight distortion can give a site a gradient or an asymmetry that the structure's symmetry forbids. Where it makes a site's atoms differ, the largest is given. An NQR line leaves out the hyperfine field of that order, which would split it.", "The remaining notes are on the crystal's structure and ground state.", "r²SCAN can give a metal moments that are too large, or that the real one lacks, and can choose the wrong order."], "caution": "Some of these results are doubtful; see the notes after them.", "values": {"sites": {"Ti1": {"Vzz_1e21_V_per_m2": 1.79, "asymmetry": 0.0, "Vzz_axis": "along c", "isotope": "49Ti", "quadrupole_coupling_size_MHz": 10.7, "highest_NQR_line_MHz": 2.29}, "Ti2": {"Vzz_1e21_V_per_m2": 0.63, "asymmetry": 0.17, "Vzz_axis": "at right angles to c", "isotope": "49Ti", "quadrupole_coupling_size_MHz": 3.77, "highest_NQR_line_MHz": 0.805}, "Mo": {"Vzz_1e21_V_per_m2": -7.85, "asymmetry": 0.0, "isotope": "95Mo", "quadrupole_coupling_size_MHz": 4.18, "highest_NQR_line_MHz": 1.25}, "Pd": {"Vzz_1e21_V_per_m2": 2.42, "asymmetry": 0.0, "isotope": "105Pd", "quadrupole_coupling_size_MHz": 38.6, "highest_NQR_line_MHz": 11.6}}}, "structure": {"cell": {"a": 4.459, "c": 13.217}, "sites": [["Ti", "4e", 0, 0, 0.2451], ["Ti", "8g", 0, 0.5, 0.117], ["Mo", "2a", 0, 0, 0], ["Pd", "2b", 0, 0, 0.5]], "relaxed_in": "r²SCAN", "starting_structure": "a calculated one from the Alexandria database"}, "ground_state": {"method": "r²SCAN", "program": "our DFT code", "energy_above_hull_meV_per_atom": 56, "magnetic_order": "antiferromagnetic"}, "notes_on_the_results": {"notes": ["At Mo and Pd, a coarser mesh of k-points may change the gradient by up to a quarter, or by 0.04 × 10²¹ V/m² where it is small."]}, "run_times": {"this_property": ["Our DFT code, r²SCAN single point with electric field gradients, 2 runs (8 atoms, spin-polarised): 2.6 min (1,600 k-points) and 4.0 min (3,087 k-points) on 16 vCPUs (Intel Xeon)."]}}